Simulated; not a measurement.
{"formula": "Ce2Ir3Be", "space_group": "R-3m", "property": "optical response and colour of a metal", "method": {"name": "r²SCAN", "program": "dft", "known_error": "In our tests on 21 metals, its reflectance near 633 nm missed the measured one by 4 percentage points in the median, but by 19 to 28 in copper, TiN and AuAl₂, and in an earlier test by 38 in VN."}, "notes": ["The spectrum is that of independent particles, without local fields or spin–orbit coupling. The free electrons' damping isn't calculated, but taken as 0.1 eV. The transitions between bands are smeared by 0.1 eV, and their lifetimes, which would smooth peaks and dips, are left out.", "A reflectance is a flat surface's at normal incidence, and the colour is that of its mirror reflection in daylight. They and ε are means over polarisations. The film is free-standing and has that mean ε, and the sunlight is AM1.5G. The sphere is far smaller than the wavelength, and a value for a range is a mean over photon energy.", "These are the figures of the magnetic order that is given, and can change much with that order. The plasma energy and colour can be far off if the moments are false. Correlation, which makes the electrons of a narrow f band heavier, is left out, so the real plasma energies are probably lower. r²SCAN misplaces the f levels of Ce, so the transitions from or to them are unreliable.", "The lowest plasmon is taken as the first energy at which ε₁ rises through zero with an ε₂ under 2, or under 5 if that zero is sharp. The strongest peak of energy loss can lie far higher. Over 8 eV ε₁ often grazes zero, so the plasmon can be many eV wide, and another zero could have counted. Its energy hasn't been tested against measurement.", "The remaining notes are on the crystal's structure and ground state.", "r²SCAN leaves the 4f electron of trivalent Ce at the Fermi level, which can make an insulator a metal. A partly filled 4f shell has several states in r²SCAN, and a calculation can end in one that is up to 0.1 eV per atom above the lowest."], "caution": "The crystal's structure or ground state is in some doubt; see the notes after the results.", "values": {"unscreened_plasma_energy_of_free_electrons_eV": 2.62, "least_unscreened_plasma_energy_over_polarisations_eV": 2.22, "polarisation_of_plasmon_and_onset": "along c", "lowest_plasmon_eV": 14.63, "interband_onset_eV": null, "reflectance_percent": {"450 nm": 56, "550 nm": 58, "633 nm": 59, "650 nm": 60}, "permittivity_at_633_nm": {"ε1": 2.8, "ε2": 31}, "interband_ε2": {"0.5 eV": 61, "0.75 eV": 47, "1 eV": 51, "1.25 eV": 45, "1.5 eV": 42, "2 eV": 31, "3 eV": 25, "5 eV": 10}, "colour_CIELAB": {"L*": 81, "a*": 1, "b*": 1, "C*": 2}, "sunlight_absorbed_by_an_opaque_piece_percent": 39, "daylight_through_a_10_nm_film_percent": 15, "width_of_hyperbolic_range_eV": 0.0, "absorption_of_a_small_sphere_in_water_um2_per_um3": {"400 to 700 nm": 9.5, "700 to 1350 nm": 3.1}, "mean_interband_ε2_from_800_to_2500_nm": 49}, "structure": {"cell": {"a": 5.568, "c": 11.42}, "sites": [["Ce", "6c", 0, 0, 0.3737], ["Ir", "9d", 0.5, 0, 0.5], ["Be", "3a", 0, 0, 0]], "relaxed_in": "r²SCAN", "starting_structure": "a calculated one from the Alexandria database"}, "ground_state": {"method": "r²SCAN", "program": "dft", "energy_above_hull_meV_per_atom": 5, "magnetic_order": "ferromagnetic"}, "notes_on_the_results": {"notes": ["The free electrons' plasma energy is 2.62 eV (2.2 across c and 3.3 along c). The plasmon is given for light polarised along c, where the crystal conducts best. That polarisation's ε₁ first rises through zero at 0.91 eV, but with an ε₂ of 46 that is too damped to count as a plasmon. The lowest zero that is sharp, or has little loss, is the plasmon at 14.63 eV.", "For light polarised along c, the ε₂ of the transitions between bands is already over 1 at 0.3 eV, the lowest energy that is looked at, so no onset is given. A clear window, in which it stays under 1 just above the plasmon, is looked for only where the plasmon lies under 5 eV.", "The absorption of a small sphere of it in water has no strong, clear peak between 0.5 and 5 eV, but rises to 56 μm² per μm³ by 5 eV. The sphere's plasmon needs ε₁ near −3.5 and a small ε₂.", "From 0.3 eV, the lowest energy that is looked at, to 0.90 eV, ε₁ is negative for one polarisation and positive for another, and that is the widest of several such stretches. But to count as hyperbolic it has to be larger in size than ε₂ in both, and no such range is 0.05 eV wide. Within that stretch it comes nearest at 0.30 eV, where ε is 23 + 58i across c and −38 + 149i along c.", "The remaining notes are on the crystal's structure and ground state.", "DFT often gives a metal weak moments that the real one lacks, so this one's may not be real."]}, "run_times": {"this_property": ["r²SCAN single point with independent-particle optics (6 atoms, 10×10×10 k-mesh, 70 empty bands, k·p interpolation between the k-points, spin-polarised): 26 min on 4 vCPUs (Intel Xeon)."]}}